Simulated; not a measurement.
{"material": "amorphous SiO₂/largely crystalline HfO₂ with an oxide layer of 50% Ce and 50% Po", "family": "dipole layers between amorphous silica and largely crystalline hafnia", "design": {"dopant": "Ce", "codopant": "Po", "share": 50}, "added_cations_1e14_per_cm2": {"Ce": 3.63, "Po": 3.63}, "method": "Learned potentials made this structure. NEP89 quenched the two films, and PET-MAD relaxed them, and then, with every mass set to 25 u, melted the middle of the stack at 5000 K, held it at 3200 K for 4.5 ps, cooled it to 1400 K in 9 ps and then to 100 K, and relaxed it. r²SCAN at 500 eV (PAW, Γ point, dipole correction) then relaxed it for up to 12 steps, towards 0.12 eV/Å. Atoms tagged 0 stayed where the potentials put them, and those tagged 2 moved as one body. The undoped stacks' and crystalline oxides' values were calculated beforehand in the DFT code, with the same PAW files. A threshold shift is the vacuum step of a blank, which is the same stack with a layer of HfO₂, less this stack's.", "check_against_measurements": "This method missed its check: for six elements, differences between mean shifts were 0.32 V off, where 0.25 was allowed and predicting no change gives 0.44. That supports a large change's direction, and not its size. The other quantities are unchecked. No measured shift was compared for Ce. No measured shift was compared for Po.", "limits": "There is no silicon channel, gate metal or fixed charge, and the layer was put at the interface by hand. The potentials have no explicit long-range electrostatics. PET-MAD's energies favour large dipoles more than r²SCAN's do, so it probably exaggerates differences between layers. The slab's free faces can set its gap. The melt's height is fixed by an assumed volume for each oxide, which the added thickness mostly repeats.", "note": "This is one small glass. Its step scatters from glass to glass by 0.6 to 1.2 V, depending on the layer, so only the mean of many is a prediction. A state's shares are as the DFT code divides it among the atoms, and another division would give other shares.", "zero_of_the_shifts": "The blank only adds HfO₂ to HfO₂, which should shift nothing, yet its vacuum step lies 0.26 ± 0.05 V from that of the stack with no layer, for an unknown cause. So the zero of these shifts is unsure by about that much, and those from the blank were mostly more negative than the measured ones.", "threshold_shift_of_all_cells_V": {"mean": -0.741, "standard_error": 0.06, "cells": 122, "mean_from_the_stack_with_no_layer": -0.474}, "r2SCAN": {"vacuum_step_hafnia_less_silica_eV": -1.718, "slab_gap_eV": 1.132, "highest_filled_state_shares": {"O": 0.95, "Si": 0.04, "Hf": 0.0, "Po": 0.0, "Ce": 0.01}, "lowest_empty_state_shares": {"O": 0.04, "Si": 0.0, "Hf": 0.0, "Po": 0.0, "Ce": 0.96}, "threshold_shift_V": 0.428, "largest_force_left_eV_per_angstrom": 0.415, "dopants": {"Ce": {"effective_coordination_number": 5.17, "oxygen_bond_angstrom": 2.244, "share_of_its_oxygens_on_Si": 0.52, "share_of_its_oxygens_on_Hf": 0.52}, "Po": {"effective_coordination_number": 3.71, "oxygen_bond_angstrom": 2.089, "share_of_its_oxygens_on_Si": 0.6, "share_of_its_oxygens_on_Hf": 0.27}}, "Si_O_Si_bridges": 35, "oxygens_on_one_Si": 26, "O_O_bonds": 0}, "structure_from_the_learned_potentials": {"cell_angstrom": [10.5, 10.5, 29.0], "elements": "O O O Si O Si Si Si Si O O O Si O O Si O O Si O Si O O Si O Si O Si O Si O O O O O Si O O Si O Si O O O O O O Si O O O O O O O Si O Si Si Si Si O Si O O O O O Si O O O O Hf O Hf Hf O O O O O O O O O Hf Hf O O O Hf O Hf O O O O Hf O Hf O O O Hf O Hf Hf O O O O Hf Hf Hf O Hf Hf O Hf O O O Hf Hf Hf O O O Hf O Hf O O O O O O O O Hf O O O O O O Po Ce Ce O O O Po O O O Ce O O O O Ce O Po O O Po", "tags": "101001111001011111000011000010001111110101010010000100011110101101010100221221221222211121211122222122112111212212211112111122121221112121111222111111111111111111111111", "positions_angstrom": [[3.11, 5.552, 9.768], [8.64, 5.703, 7.42], [2.431, 9.877, 8.944], [5.654, 4.928, 6.61], [6.681, 10.021, 8.719], [6.211, 1.045, 9.022], [4.43, 6.385, 15.892], [1.203, 8.478, 11.919], [1.764, 4.901, 9.142], [6.353, 4.644, 8.056], [8.553, 8.902, 7.302], [2.971, 2.449, 11.392], [1.719, 0.686, 8.401], [1.104, 3.83, 15.427], [10.467, 9.528, 11.892], [9.843, 6.376, 13.072], [4.855, 1.127, 9.953], [9.698, 7.166, 14.531], [2.967, 1.622, 5.832], [2.766, 3.223, 5.521], [8.082, 9.222, 8.799], [2.188, 3.916, 7.89], [7.364, 7.943, 9.63], [1.416, 2.548, 10.935], [8.873, 7.211, 5.273], [7.969, 4.474, 8.267], [9.904, 9.843, 5.261], [2.728, 4.519, 6.474], [2.233, 8.93, 13.139], [0.227, 0.651, 5.802], [0.451, 7.987, 6.642], [4.494, 1.259, 5.338], [5.87, 5.632, 15.863], [9.268, 9.883, 9.608], [8.391, 4.485, 9.793], [2.977, 8.399, 9.232], [1.181, 1.507, 9.701], [6.305, 3.039, 15.275], [8.563, 2.838, 5.879], [0.488, 2.237, 12.222], [8.208, 5.837, 5.849], [7.41, 1.676, 9.943], [2.876, 1.287, 7.426], [2.84, 2.144, 16.645], [8.455, 3.114, 7.492], [5.592, 3.574, 5.745], [8.511, 6.449, 12.199], [9.53, 8.482, 6.088], [0.432, 0.506, 7.417], [6.58, 5.996, 5.802], [1.726, 0.815, 5.139], [2.144, 8.1, 10.624], [4.114, 5.325, 6.736], [0.811, 6.047, 8.428], [7.326, 1.817, 5.463], [5.894, 7.832, 10.348], [5.226, 1.712, 12.556], [4.557, 2.139, 11.173], [6.714, 4.3, 16.165], [1.43, 6.865, 7.176], [1.338, 2.717, 16.616], [1.761, 5.754, 6.025], [1.87, 9.28, 14.727], [0.643, 6.989, 12.332], [8.563, 4.352, 5.193], [6.897, 8.323, 14.621], [5.712, 1.647, 7.577], [4.571, 8.299, 9.516], [5.797, 2.002, 6.006], [5.795, 8.443, 11.84], [2.737, 7.598, 7.807], [9.898, 2.016, 5.498], [8.304, 3.1, 22.047], [9.778, 10.099, 23.432], [1.629, 9.49, 18.06], [9.78, 3.099, 23.432], [1.94, 8.348, 22.329], [7.124, 8.469, 20.177], [0.574, 4.847, 23.799], [3.054, 6.598, 22.044], [9.828, 8.252, 19.781], [5.775, 6.6, 21.85], [8.633, 1.35, 23.86], [3.381, 4.849, 23.858], [8.302, 6.602, 22.048], [5.799, 1.518, 17.967], [5.926, 2.982, 19.48], [6.696, 1.612, 13.906], [0.573, 8.349, 23.802], [5.856, 4.93, 12.884], [5.774, 10.099, 21.851], [5.81, 10.135, 19.476], [3.297, 5.295, 16.413], [0.466, 6.6, 19.689], [0.527, 3.098, 21.844], [5.822, 1.348, 23.807], [3.056, 3.099, 22.043], [8.633, 8.351, 23.861], [4.528, 3.098, 23.434], [4.038, 3.268, 19.293], [7.191, 1.35, 22.336], [3.38, 1.35, 23.857], [5.108, 3.644, 10.737], [4.245, 6.966, 14.345], [7.192, 4.85, 22.334], [4.339, 7.669, 16.871], [5.884, 6.788, 19.791], [3.186, 8.261, 18.435], [0.524, 10.098, 21.845], [6.888, 4.835, 20.139], [0.525, 6.599, 21.845], [8.634, 4.852, 23.859], [8.45, 8.372, 18.312], [7.189, 8.35, 22.337], [1.943, 4.847, 22.329], [1.212, 1.403, 20.084], [3.023, 4.714, 18.438], [4.306, 0.778, 16.605], [9.686, 5.01, 19.944], [4.524, 10.098, 23.435], [9.018, 9.153, 16.503], [6.476, 4.047, 17.794], [1.733, 4.791, 20.166], [8.34, 4.944, 18.378], [1.942, 1.349, 22.328], [9.778, 6.599, 23.432], [9.732, 6.482, 17.82], [5.822, 4.848, 23.804], [5.647, 0.393, 15.14], [4.525, 6.598, 23.434], [5.777, 3.098, 21.85], [0.625, 9.964, 19.631], [7.235, 6.717, 18.278], [8.159, 2.863, 13.002], [3.38, 8.349, 23.856], [1.85, 8.231, 20.24], [0.573, 1.35, 23.799], [6.799, 1.303, 20.262], [9.384, 10.495, 18.77], [1.069, 4.023, 10.321], [0.237, 3.188, 19.766], [3.052, 10.099, 22.044], [8.302, 10.1, 22.048], [5.821, 8.349, 23.809], [1.669, 7.812, 15.49], [7.718, 0.133, 12.557], [3.133, 10.042, 15.377], [8.99, 9.258, 14.478], [0.729, 6.121, 16.072], [10.001, 2.802, 14.185], [8.432, 1.053, 15.044], [8.35, 4.497, 16.29], [0.022, 1.808, 16.464], [5.172, 8.805, 13.819], [4.65, 8.446, 19.867], [8.987, 2.907, 18.728], [0.473, 10.083, 14.748], [8.395, 1.069, 17.303], [1.19, 3.656, 17.976], [4.138, 10.139, 18.217], [7.002, 9.742, 17.961], [1.787, 6.553, 18.132], [7.471, 4.645, 11.684], [4.182, 6.125, 19.095], [4.186, 5.292, 11.585], [5.726, 6.188, 10.555], [10.119, 4.851, 13.549], [9.052, 0.719, 11.149]]}, "structure_after_r2SCAN": {"cell_angstrom": [10.5, 10.5, 29.0], "elements": "O O O Si O Si Si Si Si O O O Si O O Si O O Si O Si O O Si O Si O Si O Si O O O O O Si O O Si O Si O O O O O O Si O O O O O O O Si O Si Si Si Si O Si O O O O O Si O O O O Hf O Hf Hf O O O O O O O O O Hf Hf O O O Hf O Hf O O O O Hf O Hf O O O Hf O Hf Hf O O O O Hf Hf Hf O Hf Hf O Hf O O O Hf Hf Hf O O O Hf O Hf O O O O O O O O Hf O O O O O O Po Ce Ce O O O Po O O O Ce O O O O Ce O Po O O Po", "tags": "101001111001011111000011000010001111110101010010000100011110101101010100221221221222211121211122222122112111212212211112111122121221112121111222111111111111111111111111", "positions_angstrom": [[3.156, 5.552, 9.771], [8.64, 5.703, 7.42], [2.431, 9.886, 8.948], [5.654, 4.928, 6.61], [6.681, 10.021, 8.719], [6.18, 1.033, 8.992], [4.901, 6.545, 15.543], [1.518, 8.578, 11.882], [1.807, 4.926, 9.136], [6.353, 4.644, 8.056], [8.553, 8.902, 7.302], [2.993, 2.431, 11.405], [1.719, 0.686, 8.401], [1.486, 4.124, 15.021], [10.707, 9.511, 11.871], [10.116, 6.654, 12.947], [4.854, 1.1, 9.944], [10.063, 7.429, 14.417], [2.967, 1.622, 5.832], [2.766, 3.223, 5.521], [8.082, 9.222, 8.799], [2.188, 3.916, 7.89], [7.423, 7.89, 9.532], [1.462, 2.569, 10.905], [8.873, 7.211, 5.273], [7.969, 4.474, 8.267], [9.904, 9.843, 5.261], [2.728, 4.519, 6.474], [2.636, 9.17, 12.959], [0.227, 0.651, 5.802], [0.451, 7.987, 6.642], [4.494, 1.259, 5.338], [6.347, 5.792, 15.546], [9.231, 9.918, 9.645], [8.398, 4.473, 9.797], [3.07, 8.429, 9.16], [1.186, 1.531, 9.681], [6.434, 3.133, 15.127], [8.563, 2.838, 5.879], [0.488, 2.258, 12.148], [8.208, 5.837, 5.849], [7.392, 1.726, 9.852], [2.876, 1.287, 7.426], [3.29, 2.492, 16.286], [8.455, 3.114, 7.492], [5.592, 3.574, 5.745], [8.818, 6.942, 12.063], [9.53, 8.482, 6.088], [0.432, 0.506, 7.417], [6.58, 5.996, 5.802], [1.726, 0.815, 5.139], [2.389, 8.088, 10.593], [4.114, 5.325, 6.736], [0.811, 6.047, 8.428], [7.326, 1.817, 5.463], [5.944, 7.913, 10.227], [5.292, 1.747, 12.488], [4.58, 2.172, 11.121], [7.056, 4.396, 15.888], [1.43, 6.865, 7.176], [1.768, 3.011, 16.208], [1.761, 5.754, 6.025], [2.277, 9.581, 14.525], [1.091, 7.054, 12.404], [8.563, 4.352, 5.193], [7.347, 8.462, 14.25], [5.712, 1.647, 7.577], [4.677, 8.324, 9.308], [5.797, 2.002, 6.006], [5.905, 8.748, 11.598], [2.737, 7.598, 7.807], [9.898, 2.016, 5.498], [8.815, 3.273, 21.677], [10.289, 10.272, 23.062], [2.084, 9.688, 17.694], [10.291, 3.272, 23.062], [2.452, 8.522, 21.959], [7.605, 8.641, 19.82], [1.085, 5.02, 23.43], [3.565, 6.772, 21.674], [10.325, 8.396, 19.39], [6.286, 6.774, 21.48], [9.144, 1.524, 23.49], [3.893, 5.022, 23.488], [8.813, 6.775, 21.678], [6.322, 1.711, 17.659], [6.404, 3.172, 19.21], [6.906, 1.814, 13.646], [1.084, 8.523, 23.432], [6.013, 4.816, 12.759], [6.285, 10.272, 21.481], [6.253, 10.314, 19.177], [3.764, 5.462, 16.053], [0.971, 6.757, 19.34], [1.038, 3.272, 21.474], [6.333, 1.522, 23.437], [3.567, 3.272, 21.674], [9.144, 8.524, 23.491], [5.039, 3.271, 23.064], [4.514, 3.372, 18.937], [7.702, 1.524, 21.966], [3.892, 1.523, 23.487], [5.081, 3.649, 10.606], [4.7, 7.087, 13.998], [7.704, 5.023, 21.964], [4.826, 7.849, 16.505], [6.374, 6.947, 19.424], [3.647, 8.48, 18.051], [1.036, 10.271, 21.475], [7.41, 5.012, 19.792], [1.036, 6.773, 21.475], [9.145, 5.025, 23.49], [8.898, 8.567, 17.976], [7.7, 8.524, 21.967], [2.454, 5.021, 21.959], [1.702, 1.587, 19.692], [3.531, 4.839, 18.08], [4.75, 1.071, 16.319], [10.172, 5.182, 19.589], [5.036, 10.272, 23.065], [9.41, 9.432, 16.219], [6.907, 4.251, 17.521], [2.24, 4.953, 19.792], [8.833, 5.087, 18.03], [2.453, 1.523, 21.958], [10.289, 6.773, 23.062], [10.247, 6.574, 17.423], [6.334, 5.022, 23.434], [6.1, 0.482, 14.952], [5.037, 6.771, 23.064], [6.288, 3.272, 21.48], [1.084, 10.148, 19.27], [7.752, 6.876, 17.93], [8.286, 3.047, 12.73], [3.891, 8.522, 23.486], [2.346, 8.412, 19.858], [1.084, 1.523, 23.43], [7.318, 1.473, 19.896], [9.828, 10.681, 18.475], [1.112, 4.046, 10.319], [0.725, 3.361, 19.404], [3.564, 10.273, 21.675], [8.813, 10.273, 21.678], [6.332, 8.522, 23.439], [2.167, 8.098, 15.281], [7.884, 0.312, 12.412], [3.524, 10.366, 15.17], [9.402, 9.491, 14.19], [1.272, 6.361, 15.78], [10.117, 3.044, 14.067], [8.737, 1.356, 14.802], [8.71, 4.447, 15.89], [0.46, 2.085, 16.1], [5.564, 8.994, 13.638], [5.124, 8.592, 19.473], [9.45, 3.073, 18.395], [0.85, 10.305, 14.555], [8.718, 1.235, 17.059], [1.613, 3.934, 17.584], [4.593, 10.376, 17.897], [7.421, 9.908, 17.658], [2.307, 6.74, 17.783], [7.751, 5.059, 11.729], [4.711, 6.223, 18.72], [4.303, 5.27, 11.535], [5.779, 6.309, 10.622], [10.081, 5.058, 13.271], [9.032, 0.978, 10.918]]}, "run_times": ["melt and quench of 2 cells with the learned potential PET-MAD, 64 runs (168 atoms): 2,161 to 6,933 s each on 4 vCPUs (AMD EPYC, Intel Xeon).", "r²SCAN relaxation, 127 runs (168 atoms): 713 to 6,654 s each on 16 vCPUs (AMD EPYC, Intel Xeon).", "HSE06 single point, 4 runs (168 atoms): 959 to 1,657 s each on 16 vCPUs (AMD EPYC, Intel Xeon).", "r²SCAN relaxation, with no result as it passed its time limit: 21,604 s on 16 vCPUs (Intel Xeon)."]}